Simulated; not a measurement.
{"formula": "RbK3S2", "space_group": "Pmc2_1", "property": "relaxed structure and formation energy", "method": {"name": "r²SCAN+rVV10", "program": "dft"}, "notes": ["A learned potential took the relaxation's first steps, and DFT finished it. No distortion of lower symmetry was looked for, except any that an order of spins or orbitals brings, so the crystal may be unstable against one.", "The hull is built from a list of measured and predicted phases of these elements, in the same method. Most of those were relaxed by a learned potential and then loosely by DFT, which in a few left the potential's cell as it was.", "A label such as K1 counts that element's sites, in the structure's order.", "The formation energy is relative to bcc Rb, bcc K and orthorhombic S₈.", "The gap in r²SCAN+rVV10 is typically 20 to 30% too narrow, by our tests."], "structure": {"cell": {"a": 4.907, "b": 9.423, "c": 7.985}, "sites": [["Rb", "2a", 0, 0.0682, 0], ["K", "2a", 0, 0.3266, 0.3748], ["K", "2b", 0.5, 0.1762, 0.6745], ["K", "2b", 0.5, 0.4254, 0.0461], ["S", "2a", 0, 0.3618, 0.7674], ["S", "2b", 0.5, 0.1432, 0.2804]], "relaxed_in": "r²SCAN+rVV10", "before_relaxation": {"source": "a calculated one from the Alexandria database", "space_group": "Pmc2_1", "cell": {"a": 4.953, "b": 9.605, "c": 8.2}, "sites": [["Rb", "2a", 0, 0.0751, 0], ["K", "2a", 0, 0.3262, 0.3785], ["K", "2b", 0.5, 0.1779, 0.6702], ["K", "2b", 0.5, 0.4195, 0.0469], ["S", "2a", 0, 0.3638, 0.7672], ["S", "2b", 0.5, 0.141, 0.281]]}}, "values": {"formation_energy_eV_per_atom": -1.264, "energy_above_hull_meV_per_atom": 6, "cohesive_energy_eV_per_atom": 2.89, "band_gap_eV": 2.89, "gap_is_direct": true, "least_direct_gap_eV": 2.89, "density_g_per_cm3": 2.4, "volume_Å3_per_atom": 30.77, "magnetic_order": "none", "dimensions_of_bonding": 3, "is_polar": true, "nearest_neighbours_Å": {"K–S": 3.06, "Rb–S": 3.33}, "neighbours": {"Rb": "5 S (1 at 3.33, 2 at 3.40 and 2 at 3.61 Å) [RbS₅ square pyramid]", "K1": "4 S (1 at 3.06, 2 at 3.09 and 1 at 3.15 Å) [KS₄ tetrahedron, angles 100 to 118°]", "K2": "4 S (2 at 3.10, 1 at 3.13 and 1 at 3.16 Å) [KS₄ tetrahedron, angles 100 to 119°]", "K3": "5 S (1 at 3.25, 2 at 3.37 and 2 at 3.63 Å) [KS₅ square pyramid]", "S1": "8 K at 3.06 to 3.63 Å and 1 Rb at 3.33 Å", "S2": "5 K at 3.09 to 3.25 Å and 4 Rb (2 at 3.40 and 2 at 3.61 Å)"}, "shortest_distances_of_other_pairs_Å": {"Rb–K": 3.64, "K–K": 3.65}, "lowest_mixture_of_other_formulas": [{"formula": "K2S", "space_group": "Fm-3m", "share_of_atoms": 0.5, "formation_energy_eV_per_atom": -1.27, "structure_is_from": "the Materials Project"}, {"formula": "RbKS", "space_group": "Pnma", "share_of_atoms": 0.5, "formation_energy_eV_per_atom": -1.27, "structure_is_from": "the Materials Project"}], "energy_above_that_mixture_meV_per_atom": 6}, "notes_on_the_results": {"notes": ["Another structure of this formula, one from OQMD in space group P-4m2, lies 12 meV per atom above the crystal.", "No moments survive from a start with parallel spins.", "The band gap is direct, at Γ."], "on_the_method": {"known_error": "On compounds with a large volume per atom in our tests, it missed measured formation enthalpies by 0.06 eV per atom and volumes by 1.7% on average. Its competing phases and elements may have used any of our builds. Put on one zero, their energies agreed within 0.13 meV per atom in nine of ten, but about one magnetic run in fifty ended in another state."}}, "run_times": {"relaxation_and_ground_state": ["The learned potential PET-MAD, first guess at the structure, which DFT may not use (12 atoms): 14 s on 4 vCPUs (AMD EPYC).", "r²SCAN+rVV10 single point, 2 runs (12 atoms): 22 s (45 k-points, spin-polarised) and 22 s (108 k-points) on 4 vCPUs (Intel Xeon).", "r²SCAN+rVV10 relaxation (12 atoms, 45 k-points, 5 steps): 9 s on 16 vCPUs (Intel Xeon).", "r²SCAN+rVV10 single point with band energies (12 atoms, 45 k-points, bands at 54 k-points): 12 s on 16 vCPUs (Intel Xeon).", "r²SCAN+rVV10 single point with band energies (12 atoms, 45 k-points, bands at 4 k-points): 13 s on 4 vCPUs (Intel Xeon).", "Together these used 10 vCPU-minutes."]}}